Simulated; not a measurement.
{"formula": "Ra2PoF2", "space_group": "I4/mmm", "property": "spin–orbit splittings at the band edges", "method": {"name": "r²SCAN with spin–orbit coupling", "program": "dft", "known_error": "In our tests on 11 semiconductors with no atom heavier than tellurium, r²SCAN's split-off energies were typically 5% under the measured ones (in Carrier and Wei, arXiv:cond-mat/0403409), while its gaps are usually too narrow, and its spin splittings have had only one test against measurement (Sakano et al., arXiv:1205.3005)."}, "notes": ["The bands, and so the gap, were made self-consistent with spin–orbit coupling, with no atom moved.", "The crystal has an inversion, which with time reversal keeps every level twofold, so no band's spins are split.", "The remaining notes are on the crystal's structure and ground state.", "Nearly all the compounds of Po and Ra from which the hull is built are copies of like elements' compounds, so a missing competing phase is likelier than usual.", "Without spin–orbit coupling, the gap in r²SCAN+rVV10 of a compound of Pb, Bi or Po can be far wider than the real one, as it is in PbTe and Bi₂Te₃.", "With spin–orbit coupling a gap in r²SCAN+rVV10 is usually too narrow, so it needn't be nearer the real one than the gap without."], "values": {"r²SCAN_gap_without_the_coupling_eV": 2.43, "r²SCAN_gap_with_the_coupling_eV": 1.74, "valence_top_at": "Γ", "conduction_bottom_at": "Γ", "valence_spin_splitting_meV": 0, "valence_spin_splitting_coefficient_α_eV_Å": 0, "conduction_spin_splitting_meV": 0, "conduction_spin_splitting_coefficient_α_eV_Å": 0}, "structure": {"cell": {"a": 4.546, "c": 14.313}, "sites": [["Ra", "4e", 0, 0, 0.3552], ["Po", "2a", 0, 0, 0], ["F", "4d", 0, 0.5, 0.25]], "relaxed_in": "r²SCAN+rVV10", "starting_structure": "a guess, made by putting other elements into another crystal's structure, with its cell estimated from like compounds, by learned potentials and a fit to DFT's volumes"}, "ground_state": {"method": "r²SCAN+rVV10", "program": "dft", "energy_above_hull_meV_per_atom": 0, "magnetic_order": "none"}, "notes_on_the_results": {"notes": ["Without the coupling, the valence edge at Γ has three levels within 1.15 eV. With it, the second pair of levels there lies 814 meV lower than the first, and the third 2.81 eV lower. The closest fit to one threefold level has a split-off energy of 2.19 eV. That doesn't count as a value, since levels so far apart may be unrelated, and fit by chance.", "Without the coupling, the conduction edge isn't a threefold level that lies clear of the other bands, so it gets no split-off energy."]}, "run_times": {"this_property": ["r²SCAN single point, 2 runs (5 atoms): 7 s (75 k-points) and 14 s (243 k-points) on 4 vCPUs (Intel Xeon).", "r²SCAN single point with band energies, 4 runs (5 atoms, 75 k-points): from 6 s (bands at 3 k-points) to 10 s (bands at 54 k-points) on 4 vCPUs (Intel Xeon), summing to 30 s.", "r²SCAN+SOC single point with band energies (5 atoms, 75 k-points, with a search for the band edges over many further k-points): 35 s on 16 vCPUs (Intel Xeon).", "Together these used 13 vCPU-minutes."]}}